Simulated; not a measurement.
{"formula": "LiTlFe2I8", "space_group": "C2/m", "property": "altermagnetism and spin splitting", "method": {"name": "r²SCAN+U+rVV10 (U = 2.5 eV on Fe)", "program": "dft", "known_error": "Its classing of a given order agreed with a second analysis for all 137 antiferromagnets in our tests, so it is as sure as the calculated order and structure."}, "notes": ["These values belong to the calculated collinear order, which may well not be the real one, and another order would have others.", "In the calculated order, spins are opposed in all of the Fe–Fe pairs at 5.39 Å and in none at 5.85 Å. The real crystal's pattern can be another.", "The values leave out spin–orbit coupling.", "The remaining notes are on the crystal's structure and ground state.", "In our tests on five chlorides and bromides, the gap in r²SCAN with a U was up to 1.5 eV too narrow.", "With spin–orbit coupling a gap in r²SCAN+U+rVV10 is usually too narrow, so it needn't be nearer the real one than the gap without.", "r²SCAN+U+rVV10 can choose the wrong magnetic order, or give one to a crystal that really has none."], "caution": "The crystal's structure or ground state is in some doubt; see the notes after the results.", "values": {"is_altermagnet": false, "largest_spin_moment_within_a_sphere_μB": 3.82}, "structure": {"cell": {"a": 11.682, "b": 8.274, "c": 9.837, "beta": 95.18}, "sites": [["Li", "2a", 0, 0, 0], ["Tl", "2c", 0, 0, 0.5], ["Fe", "4i", 0.3834, 0, 0.2241], ["I", "4i", 0.2492, 0, 0.0062], ["I", "4i", 0.2941, 0, 0.4505], ["I", "8j", -0.017, 0.2512, 0.7801]], "relaxed_in": "r²SCAN+U+rVV10 (U = 2.5 eV on Fe)", "starting_structure": "a calculated one from the Alexandria database"}, "ground_state": {"method": "r²SCAN+U+rVV10", "program": "dft", "energy_above_hull_meV_per_atom": 85, "magnetic_order": "antiferromagnetic"}, "notes_on_the_results": {"notes": ["It isn't an altermagnet, since a translation takes one spin's atoms to the other's, which makes the two spins' bands the same at every k-point. None of the orders that were searched is one.", "The remaining notes are on the crystal's structure and ground state.", "In its magnetic order, a distortion shifts atoms by up to 0.01 Å, which is averaged out in the structure that is given.", "The ground state's band edges weren't searched for again with spin–orbit coupling, so its gap with that may be too wide."]}}